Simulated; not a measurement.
{"formula": "BaPtAl4", "space_group": "Pmma", "property": "plasma frequency and Fermi velocity", "method": {"name": "r²SCAN", "program": "The DFT code and BoltzTraP2 26.3.1", "known_error": "In our tests on 28 metals, its plasma frequencies missed the measured ones by 13% in the median and were mostly too high, most of all in the magnets Fe and FeSn, at 1.7 and 2.6 times the measured."}, "notes": ["BoltzTraP2 interpolated the bands from 360 irreducible k-points. The sums over the Fermi surface are at 300 K, without spin–orbit coupling. The plasma frequency is Drude's, unscreened. All electrons are taken to have one mean free path λ, which isn't calculated. Correlations that make electrons heavier are left out."], "values": {"plasma_frequency_eV": 3.0, "rms_fermi_velocity_1e5_m_per_s": 5.81, "resistivity_times_mean_free_path_1e-16_ohm_m2": 32.8, "lowest_plasma_frequency_eV": 2.39, "highest_plasma_frequency_eV": 3.69, "resistivity_times_mean_free_path_along_best_axis_1e-16_ohm_m2": 21.4, "resistivity_times_mean_free_path_along_worst_axis_1e-16_ohm_m2": 47.6}, "structure": {"cell": {"a": 7.901, "b": 4.166, "c": 7.984}, "sites": [["Ba", "2e", 0.25, 0, 0.4088], ["Pt", "2e", 0.25, 0, 0.8328], ["Al", "2a", 0, 0, 0], ["Al", "2f", 0.25, 0.5, 0.0584], ["Al", "4j", 0.0666, 0.5, 0.7517]], "relaxed_in": "r²SCAN", "starting_structure": "a calculated one from the Alexandria database"}, "ground_state": {"method": "r²SCAN", "program": "dft", "energy_above_hull_meV_per_atom": 54, "magnetic_order": "none"}, "notes_on_the_results": {"notes": ["The plasma frequency is 3.69 eV along c, 2.77 along b and 2.39 along a, with a root mean square of 3.00. On their own k-mesh, these sums have 0.22 states per eV and atom at the Fermi level.", "The resistivity times λ is 21.4 × 10⁻¹⁶ Ω m² along c, 42.5 along b and 47.6 along a, with a harmonic mean of 32.8."]}, "run_times": {"this_property": ["r²SCAN single point with band energies, 5 runs (12 atoms, 200 k-points): from 8 s (bands at 63 k-points) to 13 s (bands at 360 k-points) on 16 vCPUs (AMD EPYC), summing to 53 s.", "BoltzTraP2, band interpolation and Boltzmann transport, 3 runs (12 atoms, 5 bands): from 5 s (63 irreducible k-points) to 9 s (360 irreducible k-points) on 4 vCPUs (Intel Xeon), summing to 22 s.", "Together these used 16 vCPU-minutes."]}}